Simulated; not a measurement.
{"formula": "ScZrTaO6", "space_group": "P4_2nm", "property": "large polarons", "method": {"name": "r²SCAN, by Fröhlich's model and Feynman's solution of it, from the band masses, the Born charges and the vibrations at Γ", "program": "dft", "known_error": "In our tests on six simple semiconductors and halides, the electrons' coupling lay within 20% of the value that follows from measurements in five (listed by Devreese, arXiv:cond-mat/0004497) and was half of it in CuCl (whose measured phonon we took from memory), and holes, edges of d or f bands and compounds of Pb, Bi or Po weren't tested."}, "notes": ["Spin–orbit coupling is left out. Where an edge is made of the levels of Ta, other than s levels, it can change that carrier's mass severalfold, and the other values change with the mass.", "Masses are in electron masses, at the polar phonons' energy from each band edge, and α is the Fröhlich coupling. The model leaves out short-range forces, which can trap a carrier whatever its α.", "Here k is in the reciprocal vectors of the cell that is given.", "The remaining notes are on the crystal's structure and ground state.", "In a wide-gap oxide of Ti, V, Nb, Ta, Mo or W, the gap in r²SCAN is typically 0 to 15% below the measured edge of absorption, by our tests."], "caution": "Some of these results are doubtful; see the notes after them.", "values": {"electron_frohlich_coupling": 3.17, "electron_polaron_binding_meV": 282, "electron_polaron_mass_m_e": 4.1, "hole_frohlich_coupling": 3.27, "hole_polaron_binding_meV": 293, "hole_polaron_mass_m_e": 4.2, "mean_longitudinal_polar_phonon_meV": 85}, "structure": {"cell": {"a": 4.799, "c": 9.518}, "sites": [["Sc", "2a", 0, 0, 0], ["Zr", "2a", 0, 0, 0.333], ["Ta", "2a", 0, 0, 0.6671], ["O", "4c", 0.1907, 0.1907, 0.5089], ["O", "4c", 0.1918, 0.1918, 0.8252], ["O", "4c", 0.205, 0.205, 0.1688]], "relaxed_in": "r²SCAN", "starting_structure": "a calculated one from the Alexandria database"}, "ground_state": {"method": "r²SCAN", "program": "dft", "energy_above_hull_meV_per_atom": 37, "magnetic_order": "none"}, "notes_on_the_results": {"notes": ["ε∞ is 4.77 and ε₀ is 35.0, and 1/ε∞ − 1/ε₀, as a mean over directions, is 0.181. The longitudinal polar modes that screen most lie between 54 and 96 meV.", "Electrons, at a point near k = (0.28, 0, 0): the conductivity mass is 1.9, and α uses ⟨√m⟩² = 1.9. Summed over the polar modes, α is 3.17, and with a mean phonon of 85 meV the length √(ħ/2mω) is 4.9 Å. The polaron is bound by 282 meV, and its mass is 4.1. With the band's anisotropy, the coupling adds to the polaron's mass, to first order, as α = 3.51 would in a round band. By direction and band, the masses run from about 1.0 to 4.2 or more, so one mass stands for them only roughly. So heavy a carrier, with so short a length, may really be a small polaron, which this model doesn't describe. Another valley at R, 0.07 eV further from the gap, is left out.", "Holes, at Γ: the conductivity mass is 2.1, and α uses ⟨√m⟩² = 2.0. Summed over the polar modes, α is 3.27, and with a mean phonon of 85 meV the length √(ħ/2mω) is 4.7 Å. The polaron is bound by 293 meV, and its mass is 4.2. So heavy a carrier, with so short a length, may really be a small polaron, which this model doesn't describe.", "Each band within 0.12 eV of an edge is calculated out to 0.4 Å⁻¹ from it, and interpolated smoothly between the calculated directions. The conductivity mass is from the carriers' mean squared speed in those bands, by Boltzmann's weights. Their kT is set to two fifths of the phonons' energy, so that a parabolic band's current would be carried at that energy.", "For the coupling and the range of masses, a band is taken as a parabola in each direction, which understates α and the polaron's mass where it flattens further out. Where it doesn't reach the phonons' energy, the parabola is fitted where it comes nearest to that, and is rough. In the coupling, a split-off band counts by its Boltzmann factor at 300 K, or is left out if it's over 0.04 eV away and flat in some direction. A polaron's mass is the conductivity mass times the factor that Feynman's whole solution gives for the ellipsoid that best fits its band."]}, "run_times": {"this_property": ["r²SCAN DFPT Γ-point phonons, permittivity and Born charges with their ground state (18 atoms, 75 k-points, further k-points of its own for the field's response): 45 s on 16 vCPUs (Intel Xeon).", "r²SCAN single point with band energies (18 atoms, 75 k-points, bands at 99 k-points): 18 s on 16 vCPUs (Intel Xeon).", "r²SCAN single point with band energies, 5 runs (18 atoms, 75 k-points): from 15 s (bands at 14 k-points) to 38 s (bands at 49 k-points) on 4 vCPUs (Intel Xeon), summing to 1.7 min.", "Together these used 24 vCPU-minutes."]}}